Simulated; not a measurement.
{"formula": "CaNiIn4", "space_group": "Cmcm", "property": "Bader charges", "method": {"name": "r²SCAN, with Bader's analysis of the density", "program": "our DFT code", "known_error": "In our tests on over 100 crystals, our DFT code's and VASP's mean charges of an element differed by 0.01 e in the median, and by about 0.3 e at most, in perchlorates, where our DFT code's match a calculation with all the electrons."}, "notes": ["Sites are numbered by element in the order of the structure's list, and are given only where an element's atoms differ by 0.05 e or more.", "A Bader charge is not an oxidation state: in a salt it's usually smaller, and in an alloy it also counts how the atoms share the space.", "Our own script averages the atoms' charges, and gives any maximum of the density on a bond between two like atoms of a non-metal or metalloid to those atoms.", "Electrons between the atoms, as in an electride, count as an atom's unless the density has a maximum there."], "structure": {"cell": {"a": 4.402, "b": 16.668, "c": 7.317}, "sites": [["Ca", "4c", 0, 0.3755, 0.25], ["Ni", "4c", 0, 0.7264, 0.25], ["In", "4a", 0, 0, 0], ["In", "4c", 0, 0.5728, 0.25], ["In", "8f", 0, 0.188, 0.0484]], "relaxed_in": "r²SCAN", "starting_structure": "a measured one from the Crystallography Open Database"}, "values": {"mean_charges_e": {"Ca": 1.36, "Ni": -0.69, "In": -0.17}, "charges_of_unlike_sites_e": {"In1": -0.35, "In2": -0.14, "In3": -0.09}, "mean_basin_volumes_Å3": {"Ca": 15.0, "Ni": 17.2, "In": 25.5}}, "ground_state": {"method": "r²SCAN", "program": "our DFT code", "energy_above_hull_meV_per_atom": 14, "magnetic_order": "none"}, "run_times": {"this_property": ["Our DFT code, r²SCAN single point with Bader charges (12 atoms, 360 k-points): 19 s on 16 vCPUs (Intel Xeon)."]}}